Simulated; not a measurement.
{"title": "Selective deposition: the packing of a layer of Si(nPr)(OMe)₃ [trimethoxy(propyl)silane] on bare Co(0001)", "series": [{"series": "Selective deposition: a layer of Si(nPr)(OMe)₃ [trimethoxy(propyl)silane] on each surface", "what_changes": "the surface"}, {"series": "Selective deposition: a layer of each inhibitor on bare Co(0001)", "what_changes": "the inhibitor"}], "layer": "a layer of SiC₆H₁₅O₃ from Si(nPr)(OMe)₃, held by C–Co and O–Co bonds", "notation": "A star marks what is bound to the surface.", "method": {"slab": "The slab was cut from the bulk crystal, with 4 atomic layers. The lowest 2 are held at the bulk's places. Its pattern was then repeated in a wider cell. For this record DFT relaxed all but the 56 held atoms of the slab's 112 (Co₁₁₂), in a periodic cell of 13.03 by 13.03 Å at 120° (1.47 nm²) that is 25 Å high.", "dft": "Plane-wave PAW DFT, with a cutoff of 540 eV (around which the plane waves fade out), a 2×2 mesh of k-points shifted from Γ by 0.5 and 0.5 of a step, Gaussian smearing of 0.2 eV and a dipole correction. Each gas is one molecule in a box, at the same cutoff. Structures were converged on r²SCAN+rVV10's own forces, nearly always to 0.04 eV/Å, and to 0.1 unless a doubt says otherwise, by our optimiser, in which a learned potential only chooses the next point. Each energy is then a single point with a search for lower electronic states, magnetic ones included. That search keeps the slab's magnetic order.", "form": "Its form is the product of a first reaction on the clean face: scission of one of its C–H bonds. Our rule on r²SCAN+rVV10's rates picked it as the likeliest to last, of the forms that were calculated. The hydrogen that it leaves on the face is taken to go as H₂, with no barrier calculated. The fragment may well go on to lose more, which this layer leaves out.", "search": "Molecules were added one at a time, from 309 starts in all, which the potential PET-MAD (PET-MAD-S 1.6, learned from r²SCAN without spin), with D3(BJ) added, relaxed and ranked. The molecules could change their sites, and evenly spaced starts were tried too. The best were also annealed from 450 K with a second learned potential. At each listed coverage DFT took a few steps from the best few of each search, and relaxed the lowest. A lower packing may exist."}, "known_errors": ["This method's transition states missed our check against measurements: r²SCAN+rVV10 put 18 of 19, mostly of small molecules on silicon and metals, lower against the gas than experiments do, and was off by 0.38 eV on average (76% of their mean size, or 3.7 decades in a rate at 250 °C), and rev-vdW-DF2 by 0.30 eV (59%). A second check judged r²SCAN+rVV10's mean errors by pass marks that we fixed beforehand. Its measurements are mostly of small molecules, and its desorptions mostly of weakly bound ones, near 200 K. The 55 free-energy barriers to desorption from metals were 22% off, mostly too high, which passes, but is no better than guessing one value for all (rev-vdW-DF2 was 30% off, mostly too low, and misses). Without Au and Ag r²SCAN+rVV10's error is 32%, which would miss. The 31 on bare oxides and graphite were 18% off, which passes (rev-vdW-DF2 was 29% off, and misses). The 20 prefactors of desorption were 1.5 decades off, mostly too high, which only just passes, but is no better than guessing one value for all. The 16 free-energy barriers to a first reaction on metals were 26% off, mostly too low, which misses (rev-vdW-DF2 was 26% off, mostly too low, and misses). The 14 free-energy barriers to a layer's decomposition on metals were 51% off, mostly too high, which misses, and is no better than guessing one value for all (rev-vdW-DF2 was 50% off, and misses). The worst was four times too high, in a perfect layer that left its fragments no free site, and 3 more layers gave no value. The 10 chances that a precursor reacts at a collision were 4.2 decades off, too high in 8, which misses, and is no better than guessing one value for all (rev-vdW-DF2 was 4.0 decades off, too high in 8, and misses). About half of those references are our estimates from the dose that saturates a face, whereas the calculation is for its best site. The 12 chances that H₂ or CH₄ reacts at a collision with a metal were 1.6 decades off, too high in 12, which passes (rev-vdW-DF2 was 1.0 decades off, too high in 10, and passes). The 43 full layers' densities were 27% off, which misses. On metals the outcome was right for 42 of 43 molecules that react on heating, and 18 of 27 that leave whole, which misses. Another 5 of its slowest cases hadn't ended. No rate was checked for a precursor of Mo, Ru or Hf, on a native oxide, or for any precursor on a layer.", "Of 30 random early layers that were searched again, twice as hard and from another seed, 28 (nine on conductors) were compared in r²SCAN+rVV10, as the other two had since been given another form. The full layer's count changed in 10 (36%), by one molecule in seven and by two in three, so its density is rough. At the same coverage the mean energy of adding moved by 0.05 eV on average (4% of its mean size), either way. The first molecule's moved by over 0.1 eV in five, and by 0.69 eV (32%) at most.", "Every molecule takes one form, that of the first on the clean face, and counts only if it lies about as close to the face as that. Later reactions, such as further bonds to the face or cross-links, are left out, as are the barriers to adding each molecule. The cell holds a whole number of molecules, so the density comes in steps of 0.68 per nm². A real layer has disorder and gaps that so small a cell can't show.", "Energies are electronic ones, extrapolated to no smearing, with no zero-point, thermal or entropy terms and no spin–orbit coupling. They hold for this slab and coverage, and the slab's size wasn't varied for this case.", "These are calculated steps on ideal slabs, and no forecast of whether or where a film grows, even where the methods agree. A rule that we built on such steps called 22 of 50 published cases of selective deposition rightly (44%), where always saying “no selectivity” gets 25."], "coverages": {"about": "An energy of adding is the equation's, for each molecule that was added since the row before, and is negative where that is favourable. Heights are those of each molecule's top atom above the clean face's four highest heavy atoms. The hidden share and the widest opening (a circle's diameter) are of the molecules' van der Waals spheres, seen from straight above. The spacing is the mean distance to the nearest molecule's foot. Charges are Bader's, for each molecule's largest fragment. All but the energies are r²SCAN+rVV10's.", "in_order": [{"molecules": 0, "per_nm2": 0.0, "dipole_e_Å": 0.04, "cell's_moment_muB": 200.0, "work_function_eV": 5.09}, {"molecules": 1, "per_nm2": 0.7, "bonds_to_the_face": {"Si–Co": {"for_each_molecule": 1.0, "mean_Å": 2.22}, "C–Co": {"for_each_molecule": 4.0, "mean_Å": 2.07}, "O–Co": {"for_each_molecule": 2.0, "mean_Å": 2.13}}, "heights_Å": [5.0], "spacing_Å": 13.0, "hidden_share": 0.37, "widest_opening_Å": 6.5, "charge_e": -0.5, "dipole_e_Å": 0.98, "cell's_moment_muB": 199.5, "work_function_eV": 3.95}, {"molecules": 2, "per_nm2": 1.4, "is": "the full layer", "bonds_to_the_face": {"Si–Co": {"for_each_molecule": 2.0, "mean_Å": 2.49}, "C–Co": {"for_each_molecule": 4.0, "mean_Å": 2.08}, "O–Co": {"for_each_molecule": 1.0, "mean_Å": 2.17}}, "heights_Å": [5.5, 5.6], "spacing_Å": 5.5, "hidden_share": 0.7, "widest_opening_Å": 3.4, "charge_e": -0.6, "dipole_e_Å": 1.57, "cell's_moment_muB": 199.2, "work_function_eV": 3.23}, {"molecules": 3, "per_nm2": 2.0, "is": "one more than the full layer", "bonds_to_the_face": {"Si–Co": {"for_each_molecule": 1.7, "mean_Å": 2.42}, "C–Co": {"for_each_molecule": 3.7, "mean_Å": 2.06}, "O–Co": {"for_each_molecule": 0.7, "mean_Å": 2.12}}, "heights_Å": [5.3, 5.6, 5.7], "spacing_Å": 5.6, "hidden_share": 0.94, "widest_opening_Å": 1.1, "charge_e": -0.59, "dipole_e_Å": 1.84, "cell's_moment_muB": 198.8, "work_function_eV": 2.89}]}, "full_layer": {"criterion": "By our own criterion the layer is full once further molecules would each gain over 0.5 eV less than the first, on average. That is the least limit that we use.", "molecules": 2, "per_nm2": 1.4, "count_by_each_method_among_the_listed_coverages": {"r²SCAN+rVV10": 2, "rev-vdW-DF2": 2, "optB88-vdW": 2, "RPBE": 1}}, "values": [{"quantity": "the energy of adding the first molecule"}, {"quantity": "the mean energy of adding a molecule, up to the full layer"}], "notes": ["On a 3×3 mesh of k-points, r²SCAN+rVV10 moves the first molecule's energy by -0.01 eV (1%).", "On a 3×3 mesh of k-points, r²SCAN+rVV10 moves the full layer's mean energy by -0.02 eV (2%)."], "structure": {"about": "The full layer as r²SCAN+rVV10 relaxed it, in Å, without the hydrogens on carbon. The vacuum lies along +z.", "cell_in_the_plane": [[13.03, 0.0], [-6.52, 11.29]], "molecules": ["Si 2.42 6.87 14.18; C 2.21 2.69 15.28; C 1.48 3.71 14.42; C 2.37 4.53 13.50; C 2.32 5.89 16.74; O 1.73 6.55 15.64; C 4.93 7.53 15.10; O 4.10 6.68 14.32; C 1.39 9.33 14.95; O 2.33 8.57 14.20", "Si 9.66 3.31 14.17; C 9.89 7.54 15.30; C 10.62 6.51 14.45; C 9.73 5.72 13.50; C 9.76 4.29 16.74; O 10.37 3.66 15.63; C 7.14 2.70 15.10; O 7.99 3.54 14.32; C 10.69 0.86 14.95; O 9.73 1.61 14.22"], "atoms_of_the_face_that_they_are_bonded_to": "Co 10.27 4.31 12.29; Co -2.30 6.75 12.11; Co 1.39 3.45 12.10; Co 1.83 5.93 12.26; Co 2.31 8.41 12.05; Co 3.74 4.26 12.00; Co 4.24 6.74 12.08; Co 7.87 3.47 12.08; Co 8.38 5.97 12.02; Co 9.79 1.84 12.05"}, "run_times": ["search for a layer's packing with the learned potential PET-MAD and D3(BJ), 4 runs (137 to 212 atoms): 486 to 1,271 s each on 32 vCPUs (Intel Xeon).", "r²SCAN+rVV10 relaxation, with the learned potential PET-OMat choosing the steps, 2 runs (112 atoms): 414 to 530 s each on 32 vCPUs (AMD EPYC).", "r²SCAN+rVV10 single point, with a search for lower electronic states, 6 runs (112 to 187 atoms): 370 to 1,908 s each on 32 vCPUs (AMD EPYC, Intel Xeon).", "anneals by molecular dynamics, and relaxations with a learned potential, and not DFT, 3 runs (137 to 187 atoms): 87 to 120 s each on one shared H100.", "r²SCAN+rVV10 start of a relaxation, with the learned potential PET-MAD choosing the steps, 15 runs (137 to 187 atoms): 632 to 3,394 s each on 32 vCPUs (AMD EPYC, Intel Xeon).", "r²SCAN+rVV10 relaxation of a molecule in the DFT code, with the learned potential PET-MAD choosing the steps, 2 runs (2 to 26 atoms): 11 to 137 s each on 8 vCPUs (AMD EPYC, Intel Xeon).", "r²SCAN+rVV10 single point of a molecule in the DFT code, with a search for lower electronic states, 2 runs (2 to 26 atoms): 20 to 79 s each on 8 vCPUs (AMD EPYC).", "search for a layer's weakest molecule with the learned potential PET-MAD and D3(BJ) (162 atoms): 51 s on 16 vCPUs (AMD EPYC).", "r²SCAN+rVV10 relaxation, with the learned potential PET-MAD choosing the steps (137 atoms): 2,168 s on 32 vCPUs (Intel Xeon).", "rev-vdW-DF2 single point, with a search for lower electronic states, 5 runs (112 to 187 atoms): 267 to 499 s each on 32 vCPUs (AMD EPYC, Intel Xeon).", "optB88-vdW single point, with a search for lower electronic states, 5 runs (112 to 187 atoms): 263 to 394 s each on 32 vCPUs (AMD EPYC, Intel Xeon).", "RPBE single point, with a search for lower electronic states, 5 runs (112 to 187 atoms): 217 to 508 s each on 32 vCPUs (AMD EPYC).", "rev-vdW-DF2 single point of a molecule in the DFT code, with a search for lower electronic states, 2 runs (2 to 26 atoms): 18 to 47 s each on 8 vCPUs (AMD EPYC).", "optB88-vdW single point of a molecule in the DFT code, with a search for lower electronic states, 2 runs (2 to 26 atoms): 16 to 48 s each on 8 vCPUs (AMD EPYC, Intel Xeon).", "RPBE single point of a molecule in the DFT code, with a search for lower electronic states, 2 runs (2 to 26 atoms): 9 to 44 s each on 8 vCPUs (AMD EPYC).", "r²SCAN+rVV10 single point, with a search for lower electronic states, 3 runs (112 to 162 atoms): 572 to 1,659 s each on 60 vCPUs (AMD EPYC, Intel Xeon)."]}